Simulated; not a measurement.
{"formula": "Sn4SbAsSe2", "space_group": "P2/m", "property": "Mössbauer parameters", "of": {"nucleus": "121Sb"}, "method": {"name": "r²SCAN+rVV10", "program": "dft", "known_error": "In our tests its isomer shifts missed 16 measured ones by 0.5 mm/s on average, and its quadrupole couplings missed 83 measured ones of various elements, three of them Sb's, by 10% in the median."}, "notes": ["The parameters are for atoms at rest. Velocities are for the γ ray of 37.13 keV. The coupling is eQVzz, for the ground level's tabulated quadrupole moment Q of −543 mb (Stone, IAEA, INDC(NDS)-0833, 2021).", "The isomer shift is against InSb, from the density at the nucleus by a straight line that is fitted to the measured shifts of 16 sites. In our tests that line put InSb itself at +0.47 mm/s, and not at zero. How well it ranks similar crystals hasn't been tested.", "Spin–orbit coupling is left out, which can move the gradients at and beside Sn and Sb. In our tests it moved some heavy elements' by next to nothing, and Bi's in Bi₂Se₃ by over half.", "Where the asymmetry is near 1, the signs and Vzz's axis say little."], "caution": "Some of these results are doubtful; see the notes after them.", "values": {"sites": {"Sb": {"isomer_shift_mm_per_s": -0.31, "quadrupole_coupling_mm_per_s": 1.76, "Vzz_1e21_V_per_m2": -4.02, "asymmetry": 0.84, "Vzz_axis": "along b"}}}, "structure": {"cell": {"a": 7.315, "b": 4.155, "c": 7.28, "beta": 109.04}, "sites": [["Sn", "2m", 0.2412, 0, 0.7385], ["Sn", "2n", 0.2455, 0.5, 0.2576], ["Sb", "1a", 0, 0, 0], ["As", "1f", 0, 0.5, 0.5], ["Se", "1e", 0.5, 0.5, 0], ["Se", "1g", 0.5, 0, 0.5]], "relaxed_in": "r²SCAN+rVV10", "starting_structure": "a calculated one from the Alexandria database"}, "ground_state": {"method": "r²SCAN+rVV10", "program": "dft", "energy_above_hull_meV_per_atom": 83, "magnetic_order": "none"}, "notes_on_the_results": {"notes": ["At Sb, a coarser mesh of k-points changes the quadrupole coupling by 0.24 mm/s.", "By Löwdin's projections, Sb's valence shell holds 1.58 s and 3.46 p electrons, of which the p orbital along the axis of Vzz holds 1.17 electrons, and the two across it 1.14 each on average. These counts move charge from anions to cations, so they compare only between sites with like neighbours, and to about 0.03 electron. In our tests an imbalance of under 0.2 electron followed the gradient poorly. In a few test crystals an s electron was worth about −19 mm/s of shift, and a p electron +1."]}, "run_times": {"this_property": ["r²SCAN+rVV10 single point with electric field gradients, 2 runs (8 atoms): 26 s (972 k-points) and 34 s (1,936 k-points) on 16 vCPUs (AMD EPYC).", "r²SCAN+rVV10 single point (8 atoms, 420 k-points): 19 s on 16 vCPUs (AMD EPYC).", "Together these used 21 vCPU-minutes."]}}